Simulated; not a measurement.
{"formula": "Rb2P2S6", "space_group": "Immm", "property": "Seebeck coefficient against doping and temperature", "of": {"carriers": "holes"}, "method": {"name": "Boltzmann equation at a constant relaxation time, on r²SCAN's bands with spin–orbit coupling and without rVV10", "program": "The DFT code and BoltzTraP2 26.3.1", "known_error": "In our only tests with gaps over 1 eV in r²SCAN, on three oxides and TiCoSb, whose gaps reach 2.2 eV, it fell short of all 14 measured coefficients, typically by a third."}, "notes": ["BoltzTraP2 interpolated the bands from 154 k-points that symmetry leaves distinct, and misses further points near the edges by about 1 meV.", "Each mass is that of one parabolic band with as many holes and the same conductivity or Seebeck coefficient.", "The values without an axis are for grains of all orientations side by side.", "While one sign of carrier conducts, the coefficient depends on how the relaxation time changes with energy, and not on its length. The second set of values has scattering in proportion to the density of states, which in doped crystals missed measurements by more, nearly always falling short, and sometimes had the wrong sign.", "The highest power factor is sought among the dopings of 10¹⁷ to 10²¹ per cm³ that give the coefficient the carriers' own sign, and leave the Fermi level within 0.5 eV of the gap.", "Doping only moves the Fermi level in the static crystal's bands, which is crude at 10²¹ per cm³. Phonon drag and polarons are left out, and whether the crystal can be so doped or so heated isn't calculated.", "The remaining notes are on the crystal's structure and ground state.", "The gap in r²SCAN+rVV10 is typically 20 to 30% too narrow, by our tests."], "values": {"net_doping_per_cm3": [1e+18, 1e+19, 1e+20, 1e+21], "seebeck_coefficient_microvolt_per_K": {"300 K": [629, 430, 234, 56], "600 K": [692, 493, 296, 108], "900 K": [735, 536, 339, 149]}, "seebeck_coefficient_with_scattering_by_density_of_states_microvolt_per_K": {"300 K": [605, 408, 216, 46], "600 K": [669, 470, 272, 74], "900 K": [700, 502, 303, 103]}, "seebeck_coefficient_by_axis_microvolt_per_K": {"a": {"300 K": [630, 432, 235, 59], "600 K": [696, 497, 299, 112], "900 K": [739, 541, 343, 154]}, "b": {"300 K": [631, 433, 236, 58], "600 K": [699, 501, 304, 122], "900 K": [755, 557, 360, 178]}, "c": {"300 K": [625, 427, 230, 48], "600 K": [682, 484, 286, 93], "900 K": [721, 522, 324, 133]}}, "conductivity_over_relaxation_time_1e18_per_ohm_m_s": {"300 K": [0.024, 0.24, 2.3, 20], "600 K": [0.021, 0.21, 2.0, 18], "900 K": [0.017, 0.17, 1.7, 15]}, "conductivity_over_relaxation_time_by_axis_1e18_per_ohm_m_s": {"a": {"300 K": [0.046, 0.46, 4.6, 40], "600 K": [0.041, 0.41, 4.1, 36], "900 K": [0.035, 0.35, 3.5, 31]}, "b": {"300 K": [0.0027, 0.027, 0.26, 2.3], "600 K": [0.0024, 0.024, 0.24, 2.1], "900 K": [0.0021, 0.021, 0.21, 1.9]}, "c": {"300 K": [0.022, 0.22, 2.2, 17], "600 K": [0.018, 0.18, 1.8, 14], "900 K": [0.015, 0.14, 1.4, 12]}}, "fermi_level_below_the_valence_band_top_eV": {"300 K": [-0.13, -0.07, -0.01, 0.12], "600 K": [-0.31, -0.19, -0.07, 0.1], "900 K": [-0.51, -0.33, -0.15, 0.07]}, "conductivity_mass_in_electron_masses": {"300 K": [1.2, 1.2, 1.2, 1.4], "600 K": [1.4, 1.4, 1.4, 1.6], "900 K": [1.6, 1.6, 1.7, 1.9]}, "seebeck_mass_in_electron_masses": {"300 K": [2.9, 2.8, 2.8, 1.9], "600 K": [2.3, 2.3, 2.3, 2.0], "900 K": [2.2, 2.2, 2.1, 2.0]}, "highest_power_factor_over_relaxation_time_1e10_W_per_m_K2_s": {"300 K": 14, "600 K": 25, "900 K": 34}, "doping_at_that_power_factor_per_cm3": {"300 K": 2e+20, "600 K": 4e+20, "900 K": 7e+20}, "seebeck_coefficient_at_that_power_factor_microvolt_per_K": {"300 K": 169, "600 K": 176, "900 K": 179}, "gap_of_these_bands_eV": 2.01}, "structure": {"cell": {"a": 6.932, "b": 8.335, "c": 9.225}, "sites": [["Rb", "4g", 0, 0.2632, 0], ["P", "4i", 0, 0, 0.34], ["S", "4h", 0, 0.1876, 0.5], ["S", "8m", 0.2445, 0, 0.2304]], "relaxed_in": "r²SCAN+rVV10", "starting_structure": "a calculated one from the Materials Project"}, "ground_state": {"method": "r²SCAN+rVV10", "program": "dft", "energy_above_hull_meV_per_atom": 0, "magnetic_order": "none"}, "notes_on_the_results": {"notes": ["The bands have a gap of 2.01 eV, against a gap of 2.01 eV without spin–orbit coupling.", "Within 0.3 eV of their top, the valence bands have maxima at a point near k = (0, 0.01, 0.32) (2 valleys), at Γ (one valley, 0.23 eV lower) and at Γ (one valley, 0.26 eV lower). Here k is in the reciprocal axes of the conventional cell. Valleys with a barrier of under 15 meV between them count as one."]}, "run_times": {"this_property": ["r²SCAN single point, 2 runs (10 atoms): 4 s (45 k-points) and 7 s (144 k-points) on 4 vCPUs (AMD EPYC).", "r²SCAN single point with band energies, 2 runs (10 atoms, 45 k-points): 7 s (bands at 53 k-points) and 7 s (bands at 16 k-points) on 4 vCPUs (AMD EPYC).", "r²SCAN+SOC single point with band energies, 3 runs (10 atoms, 45 k-points): from 10 s (bands at 33 k-points) to 21 s (bands at 98 k-points) on 16 vCPUs (AMD EPYC), summing to 45 s.", "BoltzTraP2, band interpolation and Boltzmann transport (10 atoms, 10 bands, 154 irreducible k-points): 5 s on 4 vCPUs (AMD EPYC).", "BoltzTraP2, band interpolation and search for valleys (10 atoms, 10 bands, 154 irreducible k-points): 3 s on 4 vCPUs (AMD EPYC).", "Together these used 14 vCPU-minutes."]}}